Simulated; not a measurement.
{"formula": "CrOCl", "space_group": "Pmmn", "property": "relaxed structure and ground state", "method": {"name": "vdW-DF-cx", "program": "VASP 6.6.1", "in_general": "The crystal is relaxed with density functional theory in VASP, a plane-wave PAW code, using vdW-DF-cx, a nonlocal van der Waals functional, with spin. DFT starts from a learned potential's guess (PET-MAD or PET-OMat) where that lies near the starting structure, and from the starting structure too where the guess goes far. A few collinear magnetic orders are tried wherever a moment survives, and the relaxation keeps the starting symmetry unless such an order lowers it. All this is at 0 K, for perfectly ordered crystals, without zero-point energy, spin–orbit coupling or a Hubbard U. VASP gives the energies, forces and stresses, and our own optimiser moves the atoms and the cell, with the stress corrected for the finite cutoff.", "caveats": ["This functional's exchange is a GGA's, which makes a magnetic insulator's gap far too narrow, or closes it. In our test rev-vdW-DF2 gave NiCl₂ 1.0 eV, where HSE06 gave 4.2."]}, "notes": ["This functional's exchange is a GGA's, which makes a magnetic insulator's gap far too narrow, or closes it. In our test rev-vdW-DF2 gave NiCl₂ 1.0 eV, where HSE06 gave 4.2."], "caution": "Some of these results are doubtful; see the notes after them.", "values": {"volume_Å3_per_atom": 15.87, "density_g_per_cm3": 3.61, "formation_energy_eV_per_atom": -1.686, "band_gap_eV": 1.18, "least_direct_gap_eV": 1.25, "magnetic_order": "antiferromagnetic", "net_spin_moment_μB_per_formula_unit": 0.0, "largest_atomic_spin_moment_μB": 2.34}, "structure": {"origin_choice": 2, "cell": {"a": 3.147, "b": 3.851, "c": 7.857}, "sites": [["Cr", "2a", 0.25, 0.25, 0.1069], ["O", "2b", 0.25, 0.75, 0.0554], ["Cl", "2b", 0.25, 0.75, 0.678]], "relaxed_in": "vdW-DF-cx", "starting_structure": "a calculated one from the Materials Project", "before_relaxation": {"space_group": "Pmmn", "origin_choice": 2, "cell": {"a": 3.19, "b": 3.867, "c": 7.952}, "sites": [["Cr", "2a", 0.25, 0.25, 0.106], ["O", "2b", 0.25, 0.75, 0.0522], ["Cl", "2b", 0.25, 0.75, 0.6814]]}}, "notes_on_the_results": {"notes": ["Relaxed CrOCl: space group Pmmn, 6 atoms in the primitive cell, 15.87 Å³ per atom, 3.61 g/cm³", "Neighbours: Cr has 4 O (2 at 1.97 and 2 at 2.03 Å) and 2 Cl at 2.31 Å [CrO₄Cl₂ octahedron, angles 83 to 102°]. O has 4 Cr (2 at 1.97 and 2 at 2.03 Å). Cl has 2 Cr at 2.31 Å (86° apart). The shortest Cr–Cr distance is 3.00 Å.", "The strongest bonds, judged by their lengths, form layers, and the shortest contact between those is Cl–Cl at 3.74 Å.", "Formation energy: −1.686 eV per atom, from antiferromagnetic bcc Cr (space group Im-3m), O₂ molecules and Cl₂ molecules.", "Magnetism: antiferromagnetic, with no net moment. Spins are opposed in half of the Cr–Cr pairs at 3.00 Å and in all at 3.15 Å. The spins form alternating (102) layers, 2.5 Å apart. The pairs that O bridges at over 140° are Cr–O–Cr at 3.85 Å (156°), all parallel. The moments within atomic spheres, whose radii are about 0.4 of each atom's shortest bond and so grow with it, are Cr ±2.34 μB.", "This is the lowest state found from ten collinear starts. On the structure relaxed from parallel spins, rougher runs with fewer k-points give the states these energies in meV per Cr, by the share of Cr–Cr pairs that are opposed: 1/4 at 3.01 Å, none at 3.84 Å and 1/4 at 6.65 Å, −2.0; this order (half at 3.01 Å, none at 3.84 Å and half at 6.65 Å), −0.5; none at 3.01 Å, none at 3.84 Å and all at 6.65 Å, −0.1; parallel, 0; half at 3.01 Å, all at 3.84 Å and half at 6.65 Å, +34. With each relaxed and with the full k-points, this state lies 5.2 meV per Cr below parallel spins. The order that is lowest in the list ends 0.4 meV per Cr above this one. The list leaves out further states, from +9.4 up.", "By our own fit to the orders' energies, the couplings compete. So a non-collinear order, which this search leaves out, is likely to be lower.", "This order strains the crystal by up to 0.2% and shifts atoms by up to 0.02 Å, which is averaged out in the structure above.", "Band gap (vdW-DF-cx): 1.18 eV, indirect. The least direct gap is 1.25 eV. That is in the zone of the magnetic cell, which is twice as large as the crystal's primitive cell and folds its bands."]}, "run_times": {"this_calculation": ["VASP, vdW-DF-cx single point, 14 runs: from 25 s (6 atoms, 80 k-points, light settings) to 1.8 min (12 atoms, 48 k-points, spin-polarised, light settings) on 16 vCPUs, summing to 15 min.", "VASP, vdW-DF-cx single point, 2 runs (24 atoms, spin-polarised, light settings): 2.6 min (24 k-points) and 4.3 min (32 k-points) on 32 vCPUs (AMD EPYC).", "The learned potential PET-OMat, finite-difference Hessian to precondition DFT's relaxation, 8 runs: from 8 s (6 atoms) to 13 s (24 atoms) on 4 vCPUs (AMD EPYC), summing to 77 s.", "VASP, vdW-DF-cx relaxation, 7 runs (spin-polarised): from 2.5 min (6 atoms, 96 k-points, 3 steps) to 8.7 min (12 atoms, 120 k-points, 3 steps) on 16 vCPUs, summing to 34 min.", "VASP, vdW-DF-cx relaxation, 2 runs (24 atoms, spin-polarised): 14 min (24 k-points, 5 steps) and 22 min (60 k-points, 3 steps) on 32 vCPUs (AMD EPYC).", "VASP, vdW-DF-cx single point with band energies (12 atoms, 120 k-points, bands at 154 k-points, spin-polarised): 11 min on 16 vCPUs (AMD EPYC).", "Together these used 39 vCPU-hours."]}}